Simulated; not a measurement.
{"material": "Mn₅Ge₃ on BeTe(001)", "family": "semiconductors under one contact", "design": {"semiconductor": "BeTe", "face": "(001)", "contact": "Mn5Ge3"}, "method": "Our DFT code. The contact is strained by up to 7% to fit the semiconductor's face, in up to eight orientations. For each, the learned potential PET-MAD searches where the two crystals end and how their outer atoms lie. Cells are ranked by its interface energy plus its energy for straining 1 nm of the contact. The lowest four, of those within 0.4 J/m² of the lowest, are relaxed in r²SCAN with PAW at 480 eV. Each alternates semiconductor and contact, with no vacuum and two interfaces, which are searched separately. Unless the face is polar, its barrier is the mean of the two. The electrostatic potential in the semiconductor's middle places the bulk's HSE06 band edges against r²SCAN's Fermi level, and the result is the mean over the cells. A cell's k-mesh is shifted to leave out the zone's centre and its other high-symmetry points, so that r²SCAN's narrow gap holds the Fermi level back less. VASP supplied the edges' small steps from the k-mesh to the true extrema, and the valence edge's rise by spin–orbit coupling.", "check_against_measurements": {"summary": "The calculated electron barriers were compared with 84 published values, for cleanly laid metals and a few silicides on 16 semiconductors, and their difference between two semiconductors under one contact was 0.42 eV off (root mean square), or 0.38 eV without two partly finished cases. Diamond, SiC, GaN and ZnO were then set aside, as their barriers had been 0.6 to 1.2 eV off in separate checks of changing the contact, and on the other eleven it was 0.30 eV off, against 0.58 eV for predicting none, with barriers that were 0.16 eV too low on average, and nearly 0.4 eV on ZnS, ZnTe and CdTe. The difference between two contacts on one III–V crystal was worse than predicting none, and so was that between two nitrides or other such compounds on Si or Ge. On Ge, counting a later comparison, six of the seven contacts that were calculated under 0.35 eV measure 0.49 to 0.60. The ordered alloys, InAs, GaSb, AlSb, AlP, BP, BAs, BeTe, CdSe, the polar faces of CdS, compound contacts on any of these but Si and Ge, hole barriers, interface energies and the effect of changing the face are unchecked.", "properties": {"electron barrier": {"bar": "missed, with an error in a change of 0.42 eV, against a bar of 0.40 and 1.50 for predicting no change, once two partly finished cases are counted", "least_change_taken_as_resolved": "0.45 eV"}}, "failed": {"a barrier's change between two contacts on one III–V crystal": "an error in a change of 0.22 eV, against a bar of 0.40 and 0.17 for predicting no change", "a barrier's change between two nitrides or other such compounds on Si or Ge": "an error in a change of 0.36 eV, against a bar of 0.40 and 0.26 for predicting no change"}}, "no_result": "1 of its 1 cells gave no result, as their electrons didn't reach self-consistency, their distances or energies were impossible, or their runs were lost.", "run_times": ["structure search with the learned potential PET-MAD (152 atoms): 821 s on 16 vCPUs (AMD EPYC)."]}